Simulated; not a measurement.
{"property": "formation energy of a vacancy, by several methods", "host": "ZrO2", "host_structure": "monoclinic", "defect": "neutral vacancy of O, on that one of its 2 unlike sites whose bonds in r²SCAN's perfect crystal are about Zr 2.15, Zr 2.17, Zr 2.26, Zr 2.27 Å", "charge": 0, "unpaired_electrons": 0, "definition": "The energy to take one atom of O out of the crystal and into half a free O₂ molecule in its triplet, which each method calculates in a box of 11 Å at Γ, with no empirical correction. The vacancy was relaxed from one slightly shaken start, and no other form or spin was sought. The neutral state needn't be the stable one.", "in_every_method": "The structures are r²SCAN's, in fixed supercells on the host's r²SCAN lattice, and the other methods' values are at those. A method shares the doubts of those that it builds on. There is no zero-point, thermal or spin–orbit term, and the two functionals have no added dispersion term. The values are for supercells with no spin polarisation, and a state with opposite moments on two parts of the defect can be lower.", "check_against_measurements": "The measured energies are few and unsure, and were converted to these references. Those of O vacancies are in MgO, SrO, BaO, Cu₂O and ThO₂, where ThO₂'s is of an ionised vacancy, and the methods agree far better with each other than with MgO's, BaO's and ThO₂'s. Those of F centres are in CsCl, CsBr and CsI.", "methods": [{"method": "r²SCAN", "program": "dft", "how": "Plane-wave PAW DFT at 520 eV, in 240 sites. The structures were relaxed with Γ alone, and the value is from single points with one mean-value k-point.", "known_error": "It missed 5 measured O vacancies by 0.98 eV on average (at worst 1.89 too low), and 3 F centres by 0.27.", "formation_energy_eV": 6.48}, {"method": "HSE06", "program": "dft", "how": "r²SCAN's value, plus the change from r²SCAN to HSE06 in self-consistent single points, in 96 sites at 520 eV with 2×2×2 k-points.", "known_error": "It missed 5 measured O vacancies by 1.25 eV on average (at worst 2.31 too low), and 3 F centres by 0.53.", "formation_energy_eV": 6.25}, {"method": "RPA+ on r²SCAN's orbitals", "program": "dft", "how": "r²SCAN's value, plus the change from r²SCAN to exact exchange with random-phase correlation and a local short-range correction, evaluated once on r²SCAN's orbitals. That is for the whole cell of 96 sites at 500 eV, without the cores' correlation, at the one k-point (½, ½, 0).", "known_error": "It missed 5 measured O vacancies by 0.90 eV on average (at worst 1.82 too low), and 3 F centres by 0.13.", "formation_energy_eV": 6.52, "each_run_with_its_scf": ["29.2 minutes on 32 vCPUs, with 25 GiB", "28.4 minutes on 32 vCPUs, with 25 GiB", "0.5 minutes on 32 vCPUs, with 3 GiB"]}, {"method": "RPA+ on HSE06's orbitals", "program": "dft", "how": "HSE06's value, plus the change from HSE06 to exact exchange with random-phase correlation and a local short-range correction, evaluated once on HSE06's orbitals. That is for the whole cell of 96 sites at 500 eV, without the cores' correlation, at the one k-point (½, ½, 0).", "known_error": "It missed 5 measured O vacancies by 0.86 eV on average (at worst 1.76 too low), and 3 F centres by 0.12.", "formation_energy_eV": 6.61, "each_run_with_its_scf": ["35.9 minutes on 32 vCPUs, with 37 GiB", "42.7 minutes on 32 vCPUs, with 37 GiB", "1.1 minutes on 32 vCPUs, with 3 GiB"]}, {"method": "CCSD(T) embedded in RPA+", "program": "dft", "how": "The value in RPA+ on HSE06's orbitals, plus the change when coupled cluster with singles, doubles and perturbative triples replaces it for 56 electrons on and around 3 O and 4 Zr in the perfect crystal, and for the same region with its defect, in the same cell and at the same k-point. It keeps about 8 to 11 virtual natural orbitals for each occupied one, with an MP2 correction for more. The rest of the crystal stays in RPA+. The molecule is wholly in CCSD(T).", "known_error": "It missed 5 measured O vacancies by 0.84 eV on average (at worst 1.71 too low), and 3 F centres by 0.05. More virtual orbitals raised MgO's by 0.03 eV, but a Schottky pair's in NaCl by 0.27. No larger region was tried, and it could move a value by tenths of an eV.", "formation_energy_eV": 6.9, "each_run_with_its_scf_and_rpa": ["75.3 minutes on 32 vCPUs, with 37 GiB", "65.7 minutes on 32 vCPUs, with 37 GiB", "1.1 minutes on 32 vCPUs, with 3 GiB", "3.3 minutes on 32 vCPUs, with 8 GiB"]}], "warnings_in_those_runs": {"correlation_precision": "With these settings, the correlated method runs partly below double precision."}, "structures": {"about": "r²SCAN's places in the smaller cell, in Å, of the atoms near the change, in the perfect crystal and then with each defect. A star marks CCSD(T)'s region.", "unit_cell_ang": [[5.154, 0.0, 0.0], [0.0, 5.226, 0.0], [-0.872, 0.0, 5.259]], "supercell_ang": [[-1.744, 0.0, 10.518], [9.436, 0.0, 5.259], [-0.872, 10.451, 5.259]], "atoms": ["O* 0.00 0.00 0.00 → absent", "Zr* 0.66 -1.49 1.41 → 0.65 -1.50 1.42", "Zr* -1.58 1.12 0.99 → -1.57 1.11 0.99", "Zr* -1.14 -1.05 -1.64 → -1.15 -1.05 -1.64", "Zr* 1.10 1.56 -1.22 → 1.11 1.58 -1.23", "O* -0.48 -2.54 -0.23 → -0.45 -2.47 -0.22", "O* -2.33 0.47 -0.93 → -2.31 0.47 -0.93", "O 0.44 0.08 -2.63 → 0.43 0.07 -2.57", "O -0.44 0.08 2.63 → -0.43 0.08 2.59", "O -0.48 2.69 -0.23 → -0.48 2.66 -0.24", "O 2.39 -0.40 1.70 → 2.38 -0.40 1.69", "O 1.85 2.22 0.70 → 1.85 2.21 0.70", "O 2.83 0.47 -0.93 → 2.81 0.45 -0.92", "O -2.76 -0.40 1.70 → -2.77 -0.40 1.70"]}, "run_times": ["r²SCAN relaxation of the crystal, in the DFT code (12 atoms): 27 s on 16 vCPUs (AMD EPYC).", "r²SCAN relaxation, in the DFT code, 3 runs (2 to 239 atoms): 8 to 48 s each on 16 vCPUs (AMD EPYC).", "r²SCAN single point, in the DFT code, 5 runs (2 to 240 atoms): 11 to 58 s each on 16 vCPUs (AMD EPYC).", "HSE06 single point, in the DFT code, 3 runs (2 to 96 atoms): 15 to 177 s each on 16 vCPUs (AMD EPYC).", "RPA+ single point on r²SCAN's orbitals, in the DFT code, 2 runs (95 to 96 atoms): 1,705 to 1,757 s each on 32 vCPUs (AMD EPYC).", "RPA+ single point, in the DFT code, 2 runs (2 atoms): 34 to 67 s each on 32 vCPUs (Intel Xeon).", "RPA+ single point on HSE06's orbitals, in the DFT code, 2 runs (95 to 96 atoms): 2,154 to 2,563 s each on 32 vCPUs (AMD EPYC).", "CCSD(T) within RPA+ single point on HSE06's orbitals, in the DFT code, 2 runs (95 to 96 atoms): 3,946 to 4,518 s each on 32 vCPUs (AMD EPYC).", "CCSD(T) within RPA+ single point, in the DFT code (2 atoms): 201 s on 32 vCPUs (Intel Xeon)."]}